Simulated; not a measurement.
{"formula": "Ti5Zn3", "space_group": "P4/mmm", "property": "plasma frequency and Fermi velocity", "method": {"name": "r²SCAN", "program": "The DFT code and BoltzTraP2 26.3.1", "known_error": "In our tests on 28 metals, its plasma frequencies missed the measured ones by 13% in the median and were mostly too high, most of all in the magnets Fe and FeSn, at 1.7 and 2.6 times the measured."}, "notes": ["BoltzTraP2 interpolated the bands from 162 irreducible k-points. The sums over the Fermi surface are at 300 K, without spin–orbit coupling. The plasma frequency is Drude's, unscreened. All electrons are taken to have one mean free path λ, which isn't calculated. Correlations that make electrons heavier are left out.", "These are the figures of the magnetic order that is given, and can change much with that order.", "The remaining notes are on the crystal's structure and ground state.", "r²SCAN can give a metal moments that are too large, or that the real one lacks, and can choose the wrong order."], "caution": "The crystal's structure or ground state is in some doubt; see the notes after the results.", "structure": {"cell": {"a": 2.984, "c": 14.297}, "sites": [["Ti", "1a", 0, 0, 0], ["Ti", "2g", 0, 0, 0.2472], ["Ti", "2h", 0.5, 0.5, 0.3765], ["Zn", "1b", 0, 0, 0.5], ["Zn", "2h", 0.5, 0.5, 0.1232]], "relaxed_in": "r²SCAN", "starting_structure": "a calculated one from the Alexandria database"}, "values": {"plasma_frequency_eV": 3.34, "rms_fermi_velocity_1e5_m_per_s": 3.01, "resistivity_times_mean_free_path_1e-16_ohm_m2": 14.3, "lowest_plasma_frequency_eV": 2.22, "highest_plasma_frequency_eV": 3.77, "resistivity_times_mean_free_path_along_best_axis_1e-16_ohm_m2": 11.4, "resistivity_times_mean_free_path_along_worst_axis_1e-16_ohm_m2": 28.9, "spin_polarisation_of_current_percent": -7}, "ground_state": {"method": "r²SCAN", "program": "dft", "energy_above_hull_meV_per_atom": 3, "magnetic_order": "ferromagnetic", "kind_of_order_is_decided_in_this_method": false}, "notes_on_the_results": {"notes": ["The plasma frequency is 3.77 eV in the ab plane and 2.22 along c, with a root mean square of 3.34.", "The resistivity times λ is 11.4 × 10⁻¹⁶ Ω m² in the ab plane and 28.9 along c, with a harmonic mean of 14.3.", "The mean plasma frequency is 2.28 eV for the majority spin and 2.44 eV for the minority spin, which add in squares. In these sums the two spins have 0.31 and 0.44 states per eV and atom, with root-mean-square velocities of 3.19 and 2.87 × 10⁵ m/s. With one relaxation time, the current's spin polarisation is 7%, in favour of the minority spin.", "The remaining notes are on the crystal's structure and ground state.", "The magnetic order is undecided, since the lowest states are too close to rank with confidence."]}, "run_times": {"this_property": ["r²SCAN single point with band energies, 3 runs (8 atoms, 1,024 k-points, spin-polarised): from 20 s (bands at 77 k-points) to 23 s (bands at 320 k-points) on 16 vCPUs (AMD EPYC), summing to 64 s.", "BoltzTraP2, band interpolation and Boltzmann transport, 2 runs (8 atoms, 11 bands): 4 s (77 irreducible k-points) and 4 s (162 irreducible k-points) on 4 vCPUs (AMD EPYC).", "Together these used 18 vCPU-minutes."]}}